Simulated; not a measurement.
{"formula": "CuS", "space_group": "P6_3/mmc", "property": "the optical frequencies, with the atoms that move in each", "method": {"name": "lattice dynamics at Γ, starting from the crystal as relaxed in HSE06+D3", "program": "our DFT code", "run_in": "HSE06+D3", "as_run": ["Our DFT code calculated the vibrations at Γ from displacements in HSE06+D3, for the relaxed crystal, in its magnetic order. No second code here has checked a metal's vibrations in a hybrid."], "in_general": "The harmonic frequencies at the zone centre of the primitive cell are calculated in the ground state's own method and magnetic order, for a metal or an insulator. They leave out the longitudinal shift, anharmonicity and the rest of the zone, so they can't show that a crystal is stable. Against 15 or more crystals' measurements, r²SCAN's and HSE06's highest frequency was typically 2 or 3% off, more if soft. Our DFT code gives the force constants, or VASP the forces on displaced atoms, from which our own scripts take them. The scripts impose the crystal's symmetry and the acoustic sum rule, and find the modes."}, "caution": "Some of these results are doubtful; see the notes after them.", "values": {"lowest_optical_vibration_at_Γ_in_cm⁻¹": -18, "highest_vibration_at_Γ_without_the_longitudinal_shift_in_cm⁻¹": 531}, "structure": {"cell": {"a": 3.75, "c": 16.117}, "sites": [["Cu", "2c", "1/3", "2/3", 0.25], ["Cu", "4f", "1/3", "2/3", 0.6072], ["S", "2d", "1/3", "2/3", 0.75], ["S", "4e", 0, 0, 0.0635]], "relaxed_in": "HSE06+D3", "starting_structure": "a measured one from the Crystallography Open Database"}, "notes_on_the_results": {"notes": ["Our DFT code calculated the vibrations at Γ from displacements in HSE06+D3, for the relaxed crystal, in its magnetic order. No second code here has checked a metal's vibrations in a hybrid.", "Optical vibrations at Γ in cm⁻¹, each with the element that has the largest share of its kinetic energy: 18i (×2, 67% Cu), 13i (×2, 69% Cu), 26 (×2, 68% Cu), 30 (92% Cu), 30 (99% Cu), 66 (×2, 78% Cu), 68 (×2, 78% Cu), 109 (86% Cu), 125 (72% Cu), 159 (100% Cu), 207 (67% S), 215 (72% S), 255 (×2, 68% S), 255 (×2, 68% S), 279 (×2, 78% S), 281 (×2, 78% S), 303 (85% S), 310 (91% S), 370 (×2, 67% S), 372 (×2, 67% S), 530 (100% S), 531 (100% S).", "The lowest frequency is too near zero to tell whether the crystal would distort, since for such a vibration a real one under 45 cm⁻¹ can't be told from an imaginary one.", "By site, the lowest vibration's kinetic energy is 63% Cu1 and 32% S1.", "With an imaginary vibration, no element's frequency in step with its copies is given, nor the root mean square of all."], "on_the_method": {"caveats": ["The lowest frequency is too near zero to tell whether the crystal would distort, since for such a vibration a real one under 45 cm⁻¹ can't be told from an imaginary one."]}}, "run_times": {"this_calculation": ["Our DFT code, HSE06+D3 finite-difference Γ-point phonons with their ground state (12 atoms, 507 k-points, spin-polarised): 1.9 h on 32 vCPUs (Intel Xeon).", "Our DFT code, r²SCAN+rVV10 single point with band energies (12 atoms, 363 k-points, bands at 108 k-points): 12 s on 16 vCPUs (Intel Xeon).", "Together these used 60 vCPU-hours."]}}